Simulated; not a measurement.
{"formula": "Li2S2O6·2H2O", "space_group": "Pnma", "property": "electric field gradients and quadrupole couplings", "method": {"name": "r²SCAN+rVV10", "program": "dft", "known_error": "In our tests on 74 crystals, 83 quadrupole couplings of various elements lay typically 10% from the measured ones, and within 25% four times in five, though small ones can be far off."}, "notes": ["The gradients are for atoms at rest. Vzz is the tensor's principal value of largest size. A coupling is the size of eQVzz/h, for the isotope's tabulated quadrupole moment Q (Stone, IAEA, INDC(NDS)-0833, 2021). A site's number counts its element's sites in the structure's order.", "Our tests had no ²H. Where water or a CH₃, NH₃ or NH₄ group turns, a measured coupling is an average, and can be far smaller.", "The remaining notes are on the crystal's structure and ground state.", "The gap in r²SCAN+rVV10 is typically 20 to 30% too narrow, by our tests."], "caution": "Some of these results are doubtful; see the notes after them.", "structure": {"cell": {"a": 5.933, "b": 10.199, "c": 9.945}, "sites": [["Li", "8d", 0.0609, 0.0673, 0.1564], ["H", "8d", 0.2016, 0.1071, 0.7579], ["H", "8d", 0.1927, 0.5457, 0.3843], ["S", "4c", 0.2586, 0.25, 0.5389], ["S", "4c", 0.4719, 0.25, 0.096], ["O", "4c", 0.0523, 0.25, 0.2647], ["O", "4c", 0.1421, 0.25, 0.6694], ["O", "8d", 0.117, 0.6296, 0.0139], ["O", "8d", 0.1432, 0.629, 0.559], ["O", "8d", 0.2436, 0.0227, 0.7974]], "relaxed_in": "r²SCAN+rVV10", "starting_structure": "a calculated one from the Materials Project"}, "values": {"sites": {"Li": {"Vzz_1e21_V_per_m2": 0.145, "asymmetry": 0.29, "Vzz_axis": "at 86° to its shortest bond (to O)", "isotope": "7Li", "quadrupole_coupling_size_MHz": 0.14, "highest_NQR_line_MHz": 0.071}, "H1": {"Vzz_1e21_V_per_m2": 3.51, "asymmetry": 0.11, "isotope": "2H", "quadrupole_coupling_size_MHz": 0.243, "highest_NQR_line_MHz": 0.189}, "H2": {"Vzz_1e21_V_per_m2": 3.87, "asymmetry": 0.1, "isotope": "2H", "quadrupole_coupling_size_MHz": 0.267, "highest_NQR_line_MHz": 0.207}, "S1": {"Vzz_1e21_V_per_m2": 0.88, "asymmetry": 0.87, "isotope": "33S", "quadrupole_coupling_size_MHz": 1.48, "highest_NQR_line_MHz": 0.828}, "S2": {"Vzz_1e21_V_per_m2": -0.53, "asymmetry": 0.95, "isotope": "33S", "quadrupole_coupling_size_MHz": 0.897, "highest_NQR_line_MHz": 0.511}, "O1": {"Vzz_1e21_V_per_m2": 12.7, "asymmetry": 0.19, "isotope": "17O", "quadrupole_coupling_size_MHz": 7.87, "highest_NQR_line_MHz": 2.34}, "O2": {"Vzz_1e21_V_per_m2": 12.4, "asymmetry": 0.14, "isotope": "17O", "quadrupole_coupling_size_MHz": 7.65, "highest_NQR_line_MHz": 2.29}, "O3": {"Vzz_1e21_V_per_m2": 12.2, "asymmetry": 0.23, "isotope": "17O", "quadrupole_coupling_size_MHz": 7.55, "highest_NQR_line_MHz": 2.24}, "O4": {"Vzz_1e21_V_per_m2": 12.4, "asymmetry": 0.31, "isotope": "17O", "quadrupole_coupling_size_MHz": 7.65, "highest_NQR_line_MHz": 2.25}, "O5": {"Vzz_1e21_V_per_m2": -13.3, "asymmetry": 0.82, "isotope": "17O", "quadrupole_coupling_size_MHz": 8.22, "highest_NQR_line_MHz": 2.24}}}, "ground_state": {"method": "r²SCAN+rVV10", "program": "dft", "energy_above_hull_meV_per_atom": 29, "magnetic_order": "none"}, "notes_on_the_results": {"notes": ["Where the asymmetry is near 1, Vzz's sign and axis say little.", "The remaining notes are on the crystal's structure and ground state.", "The crystal's strongest bonds, judged by their lengths, formed chains before its relaxation, and now form a three-dimensional network."]}, "run_times": {"this_property": ["r²SCAN+rVV10 single point with electric field gradients (64 atoms, 60 k-points): 15 s on 16 vCPUs (AMD EPYC)."]}}